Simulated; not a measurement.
{"formula": "Sr3Cu2IrO9", "space_group": "P-3m1", "property": "relaxed structure and formation energy", "method": {"name": "r²SCAN", "program": "dft", "known_error": "On oxides and halides in our tests, it missed measured formation enthalpies by 0.07 eV per atom and volumes by 1% on average. Its competing phases and elements may have used any of our builds. Put on one zero, their energies agreed within 0.13 meV per atom in nine of ten, but about one magnetic run in fifty ended in another state."}, "notes": ["A learned potential took the relaxation's first steps, and DFT finished it. No distortion of lower symmetry was looked for, except any that an order of spins or orbitals brings, so the crystal may be unstable against one.", "The values with spin–orbit coupling rest on a further run, with no atom moved and the spins started along c. All the others leave it out.", "The hull is built from a list of measured and predicted phases of these elements, in the same method. Most of those were relaxed by a learned potential and then loosely by DFT, which in a few left the potential's cell as it was.", "In our tests the cohesive energies of 22 transition metals missed by 0.4 eV per atom on average, and a compound carries its elements' errors in proportion.", "A label such as Sr1 counts that element's sites, in the structure's order.", "The formation energy is relative to fcc Sr (ferromagnetic in r²SCAN, unlike the real metal; the moments lower that metal by about 8 meV per Sr atom), fcc Cu, fcc Ir and O₂ molecules.", "Our list of phases has no other structure of this formula, so none was compared.", "Without a U, r²SCAN can turn an insulating oxide or halide with moments into a metal.", "The magnetic orders were compared without spin–orbit coupling, which is strong on Ir, and can change which is lowest.", "r²SCAN can give a metal moments that are too large, or that the real one lacks, and can choose the wrong order."], "caution": "Some of these results are doubtful; see the notes after them.", "structure": {"cell": {"a": 5.489, "c": 6.781}, "sites": [["Sr", "1a", 0, 0, 0], ["Sr", "2d", "1/3", "2/3", 0.3208], ["Cu", "2d", "1/3", "2/3", 0.8437], ["Ir", "1b", 0, 0, 0.5], ["O", "3e", 0.5, 0, 0], ["O", "6i", 0.165, 0.835, 0.6628]], "relaxed_in": "r²SCAN", "before_relaxation": {"source": "a calculated one from the Alexandria database", "space_group": "P-3m1", "cell": {"a": 5.563, "c": 6.908}, "sites": [["Sr", "1a", 0, 0, 0], ["Sr", "2d", "1/3", "2/3", 0.317], ["Cu", "2d", "1/3", "2/3", 0.8459], ["Ir", "1b", 0, 0, 0.5], ["O", "3e", 0.5, 0, 0], ["O", "6i", 0.1646, 0.8354, 0.6604]]}}, "values": {"formation_energy_eV_per_atom": -1.735, "energy_above_hull_meV_per_atom": 52, "cohesive_energy_eV_per_atom": 4.79, "band_gap_eV": 0.0, "states_at_fermi_level_per_eV_per_atom": 0.17, "unenhanced_sommerfeld_coefficient_mJ_per_K2_per_mol_of_atoms": 0.41, "density_g_per_cm3": 6.81, "volume_Å3_per_atom": 11.8, "magnetic_order": "antiferromagnetic", "kind_of_order_is_decided_in_this_method": false, "net_moment_μB_per_formula_unit": 0.0, "formation_energy_with_spin_orbit_eV_per_atom": -1.741, "band_gap_with_spin_orbit_eV": 0.0, "states_at_fermi_level_with_spin_orbit_per_eV_per_atom": 0.17, "dimensions_of_bonding": 3, "is_polar": false, "nearest_neighbours_Å": {"Cu–O": 1.91, "Ir–O": 1.92, "Sr–O": 2.69}, "neighbours": {"Sr1": "12 O (6 at 2.74 and 6 at 2.77 Å) [SrO₁₂ cuboctahedron]", "Sr2": "12 O (3 at 2.69, 6 at 2.75 and 3 at 2.82 Å) [SrO₁₂ cuboctahedron]", "Cu": "6 O (3 at 1.91 and 3 at 2.02 Å) [CuO₆ octahedron]", "Ir": "6 O at 1.92 Å [IrO₆ octahedron]", "O1": "2 Cu at 1.91 Å (180° apart) and 4 Sr (2 at 2.69 and 2 at 2.74 Å)", "O2": "1 Ir at 1.92 Å, 1 Cu at 2.02 Å (Ir–O–Cu 178°) and 4 Sr (2 at 2.75, 1 at 2.77 and 1 at 2.82 Å)"}, "shortest_distances_of_other_pairs_Å": {"Sr–Cu": 3.24, "Sr–Ir": 3.39, "Cu–Cu": 3.81, "Sr–Sr": 3.84, "Cu–Ir": 3.93}, "lowest_mixture_of_other_formulas": [{"formula": "SrCu2O4", "space_group": "I4_1/a", "share_of_atoms": 0.467, "formation_energy_eV_per_atom": -1.467, "structure_is_by_analogy": true}, {"formula": "Sr7Ir4O19", "space_group": "C2/m", "share_of_atoms": 0.4, "formation_energy_eV_per_atom": -1.987, "structure_is_by_analogy": true}, {"formula": "Sr3IrO6", "space_group": "P1", "share_of_atoms": 0.133, "formation_energy_eV_per_atom": -2.306, "structure_is_by_analogy": true}], "energy_above_that_mixture_meV_per_atom": 52}, "notes_on_the_results": {"notes": ["The states at the Fermi level are averaged over about 0.1 eV. Its bands overlap so little that this average may be what gives it most of them, so they and the Sommerfeld coefficient are only rough.", "Through its 12 O, Sr1 shares faces with 6 Sr, 6 Cu and 2 Ir, and corners with 12 Sr. Through its 12 O, Sr2 shares faces with 6 Sr, 5 Cu and 3 Ir, and corners with 12 Sr. Through its 6 O, Cu shares faces with 8 Sr, and corners with 3 Cu (Cu–O–Cu 180°) and 3 Ir. Through its 6 O, Ir shares faces with 8 Sr, and corners with 6 Cu.", "The magnetic order is undecided, since the lowest states are too close to rank with confidence.", "Any gap is under 0.05 eV, as the valence and conduction bands touch or nearly do. They are at most 0.02 eV apart.", "With spin–orbit coupling any gap is at most 0.01 eV."]}, "run_times": {"relaxation_and_ground_state": ["The learned potential PET-MAD, first guess at the structure, which DFT may not use (15 atoms): 19 s on 4 vCPUs (AMD EPYC).", "r²SCAN single point, 12 runs (15 atoms): from 9 s (135 k-points, light settings) to 28 s (100 k-points, spin-polarised, light settings) on 4 vCPUs, summing to 3.2 min.", "r²SCAN single point, 11 runs (spin-polarised): from 11 s (30 atoms, 72 k-points, light settings) to 21 s (15 atoms, 486 k-points) on 16 vCPUs (AMD EPYC), summing to 2.6 min.", "r²SCAN relaxation, 4 runs (spin-polarised): from 15 s to 26 s (both of those: 15 atoms, 288 k-points, 6 steps) on 16 vCPUs (AMD EPYC), summing to 76 s.", "r²SCAN single point with band energies, 3 runs (30 atoms, 243 k-points, spin-polarised): from 22 s (bands at 13 k-points) to 46 s (bands at 71 k-points) on 16 vCPUs (AMD EPYC), summing to 90 s.", "r²SCAN single point with density of states (30 atoms, 81 k-points, 648-point k-mesh for the density of states, spin-polarised): 29 s on 16 vCPUs (AMD EPYC).", "r²SCAN+SOC single point with density of states (30 atoms, 81 k-points, 648-point k-mesh for the density of states): 13 min on 16 vCPUs (AMD EPYC).", "r²SCAN+SOC single point with band energies (30 atoms, 81 k-points, bands at 8 k-points): 51 s on 16 vCPUs (AMD EPYC).", "Together these used 5.5 vCPU-hours."]}}